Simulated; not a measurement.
{"formula": "Lu2Ge2O7", "space_group": "C2/m", "property": "Seebeck coefficient against doping and temperature", "of": {"carriers": "holes"}, "method": {"name": "Boltzmann equation at a constant relaxation time, on HSE06's bands with spin–orbit coupling", "program": "The DFT code and BoltzTraP2 26.3.1", "known_error": "In our only tests with gaps over 1 eV in r²SCAN, on three oxides and TiCoSb, whose gaps reach 2.2 eV, it fell short of all 14 measured coefficients, typically by a third. Our tests had bands that were fitted to HSE06's levels at fewer k-points."}, "notes": ["Each mass is that of one parabolic band with as many holes and the same conductivity or Seebeck coefficient.", "The values without an axis are for grains of all orientations side by side. In so low a symmetry the axes are the conductivity's principal ones, which are found anew at each doping and temperature.", "While one sign of carrier conducts, the coefficient depends on how the relaxation time changes with energy, and not on its length. The second set of values has scattering in proportion to the density of states, which in doped crystals missed measurements by more, nearly always falling short, and sometimes had the wrong sign.", "Doping only moves the Fermi level in the static crystal's bands, which is crude at 10²¹ per cm³. Phonon drag and polarons are left out, and whether the crystal can be so doped or so heated isn't calculated.", "The remaining notes are on the crystal's structure and ground state.", "The gap in r²SCAN is typically 20 to 30% too narrow, by our tests."], "caution": "Some of these results are doubtful; see the notes after them.", "structure": {"cell": {"a": 6.862, "b": 8.99, "c": 4.953, "beta": 102.37}, "sites": [["Lu", "4g", 0, 0.3071, 0], ["Ge", "4i", 0.231, 0, 0.4084], ["O", "2c", 0, 0, 0.5], ["O", "4i", 0.4023, 0, 0.7252], ["O", "8j", 0.2398, 0.1606, 0.211]], "relaxed_in": "r²SCAN", "starting_structure": "a calculated one from the Alexandria database"}, "values": {"net_doping_per_cm3": [1e+18, 1e+19, 1e+20, 1e+21], "seebeck_coefficient_microvolt_per_K": {"300 K": [708, 509, 313, 140], "600 K": [797, 598, 401, 208], "900 K": [842, 643, 445, 249]}, "seebeck_coefficient_with_scattering_by_density_of_states_microvolt_per_K": {"300 K": [654, 456, 258, 71], "600 K": [740, 542, 344, 154], "900 K": [795, 597, 399, 205]}, "seebeck_coefficient_by_axis_microvolt_per_K": {"best conducting": {"300 K": [694, 496, 300, 134], "600 K": [786, 588, 390, 199], "900 K": [828, 630, 431, 234]}, "second": {"300 K": [740, 541, 343, 149], "600 K": [806, 608, 409, 213], "900 K": [850, 652, 454, 258]}, "third": {"300 K": [731, 533, 336, 158], "600 K": [827, 629, 431, 239], "900 K": [877, 679, 480, 285]}}, "conductivity_over_relaxation_time_1e18_per_ohm_m_s": {"300 K": [0.0081, 0.081, 0.79, 6.7], "600 K": [0.0053, 0.053, 0.53, 4.8], "900 K": [0.0039, 0.039, 0.39, 3.7]}, "conductivity_over_relaxation_time_by_axis_1e18_per_ohm_m_s": {"best conducting": {"300 K": [0.017, 0.17, 1.6, 13], "600 K": [0.01, 0.099, 0.98, 8.8], "900 K": [0.0069, 0.069, 0.69, 6.4]}, "second": {"300 K": [0.0048, 0.048, 0.48, 4.4], "600 K": [0.0037, 0.037, 0.37, 3.3], "900 K": [0.0028, 0.028, 0.28, 2.6]}, "third": {"300 K": [0.0029, 0.029, 0.29, 2.7], "600 K": [0.0023, 0.023, 0.23, 2.2], "900 K": [0.002, 0.02, 0.2, 1.9]}}, "fermi_level_below_the_valence_band_top_eV": {"300 K": [-0.16, -0.1, -0.04, 0.04], "600 K": [-0.37, -0.26, -0.14, -0.01], "900 K": [-0.61, -0.44, -0.26, -0.07]}, "conductivity_mass_in_electron_masses": {"300 K": [3.5, 3.5, 3.6, 4.2], "600 K": [5.3, 5.3, 5.3, 5.9], "900 K": [7.2, 7.2, 7.2, 7.7]}, "seebeck_mass_in_electron_masses": {"300 K": [5.3, 5.3, 5.3, 5.5], "600 K": [5.2, 5.2, 5.2, 5.2], "900 K": [4.9, 4.9, 4.9, 4.8]}, "highest_power_factor_over_relaxation_time_1e10_W_per_m_K2_s": {"300 K": 13, "600 K": 21, "900 K": 23}, "doping_at_that_power_factor_per_cm3": {"300 K": 9e+20, "600 K": 1e+21, "900 K": 1e+21}, "seebeck_coefficient_at_that_power_factor_microvolt_per_K": {"300 K": 147, "600 K": 208, "900 K": 249}, "gap_of_these_bands_eV": 5.74}, "ground_state": {"method": "r²SCAN", "program": "dft", "energy_above_hull_meV_per_atom": 28, "magnetic_order": "none"}, "notes_on_the_results": {"notes": ["HSE06's levels were calculated at every k-point. A rough fit to them, from r²SCAN's bands, served only to choose the first of those k-points.", "The bands have a gap of 5.74 eV, against a gap of 4.41 eV in r²SCAN with spin–orbit coupling.", "Within 0.3 eV of their top, the valence bands have maxima at Γ (one valley), at the zone-boundary point k = (0.5, 0.5, −0.5) (2 valleys, 0.09 eV lower), at the zone-boundary point k = (0, 0, 0.5) (one valley, 0.14 eV lower), at the zone-boundary point k = (0, 1, 0.5) (one valley, 0.25 eV lower) and further off at other points. Here k is in the reciprocal axes of the conventional cell. Valleys with a barrier of under 15 meV between them count as one. Where two bands cross, the interpolation can make the crossing look like a valley.", "The sums count the calculated bands' states within 1.2 eV of the band edges, with BoltzTraP2's limit on the Fermi function's argument (fd._FD_XMAX) set to 60. For the second set, our script finds the mean squared velocity at each energy in bins of 0.005 meV, on up to eight randomly shifted k-meshes.", "BoltzTraP2 interpolated the bands from 202 k-points that symmetry leaves distinct, and misses further points near the edges by about 1 meV. As a check, the sums were repeated with those further points in the interpolation, with other random shifts. That changes the given tables of Seebeck coefficients and conductivities by 1% or less, with a coefficient's size taken as at least 86 μV/K and at most 500.", "The highest power factor is sought among the dopings of 10¹⁷ to 10²¹ per cm³ that give the coefficient the carriers' own sign, and leave the Fermi level within 0.5 eV of the gap. At 600 and 900 K it is still rising at one of those limits.", "The remaining notes are on the crystal's structure and ground state.", "The crystal lies 28 meV per atom above another structure of this formula, one built by analogy with a form of Ho₂Ge₂O₇, in space group Fd-3m.", "Another structure of this formula, a measured one (COD 1563634) in space group P4_12_12, lies 9 meV per atom below the crystal."]}, "run_times": {"this_property": ["r²SCAN+SOC single point with band energies, 6 runs (11 atoms, 75 k-points): from 8 s (bands at 5 k-points) to 24 s (bands at 112 k-points) on 16 vCPUs (AMD EPYC), summing to 1.8 min.", "Gaussian-process model of a hybrid's correction to the bands, 5 runs: 1 to 4 s each on 4 vCPUs (AMD EPYC), summing to 12 s.", "HSE06+SOC single point with band energies, 4 runs (11 atoms, 24 k-points, light settings): from 41 s to 59 s (both of those: bands at 13 k-points) on 16 vCPUs (AMD EPYC), summing to 3.4 min.", "HSE06+SOC single point with band energies, 2 runs (11 atoms, 24 k-points, bands at 161 k-points, light settings): 10 to 20 min each on 16 vCPUs (Intel Xeon).", "BoltzTraP2, band interpolation and Boltzmann transport, 2 runs (11 atoms, 9 bands): 31 s (202 irreducible k-points) and 36 s (230 irreducible k-points) on 4 vCPUs (AMD EPYC).", "BoltzTraP2, band interpolation and search for valleys (11 atoms, 9 bands, 202 irreducible k-points): 5 s on 4 vCPUs (AMD EPYC).", "Together these used 9.5 vCPU-hours."]}}